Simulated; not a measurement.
{"formula": "WMo2Cr3", "space_group": "Cmmm", "property": "magnetic ground state among collinear orders", "method": {"name": "r²SCAN", "program": "dft", "known_error": "On metals of V to Ni other than oxides and halides in our tests, it told rightly whether a magnet has a net moment or is an antiferromagnet in 82 of 96, made strong magnets' net moments 14% too large on average, and gave moments to 13 of 22 that have no magnetic order. Its competing phases and elements may have used any of our builds. Put on one zero, their energies agreed within 0.13 meV per atom in nine of ten, but about one magnetic run in fifty ended in another state."}, "notes": ["The moments are spins alone, and a site's is that within a sphere whose radius is about 0.4 of its atom's shortest bond.", "A label such as Cr1 counts that element's sites, in the structure's order.", "The values with spin–orbit coupling rest on a further run, with no atom moved and the spins started along c. All the others leave it out.", "Moments that are too large can reverse the polarisation's sign, as they do in iron.", "r²SCAN puts the magnetic metals Cr, Fe and Co too low in energy beside many of their compounds, so one that has been made can seem unstable, most of all where that element is among its competing phases.", "In our tests r²SCAN made most magnetic metals' net moments too large, a few by over half. A weak moment can be several times too large, and even a large one may not be real."], "caution": "Some of these results are doubtful; see the notes after them.", "structure": {"cell": {"a": 4.258, "b": 12.772, "c": 3.009}, "sites": [["W", "2a", 0, 0, 0], ["Mo", "4i", 0, 0.3335, 0], ["Cr", "2c", 0.5, 0, 0.5], ["Cr", "4j", 0, 0.1669, 0.5]], "relaxed_in": "r²SCAN", "starting_structure": "a calculated one from the Alexandria database"}, "values": {"magnetic_order": "ferrimagnetic", "kind_of_order_is_decided_in_this_method": true, "net_moment_μB_per_formula_unit": 0.51, "magnetisation_T": 0.073, "site_moments_μB": {"W": -0.26, "Mo": -0.35, "Cr1": 0.51, "Cr2": 0.59}, "spin_polarisation_at_fermi_level_percent": -12, "with_spin_orbit": {"sizes_of_spin_moments_μB": {"W": 0.27, "Mo": 0.37, "Cr": 0.6}, "net_spin_moment_μB_per_formula_unit": 0.57}, "without_it_on_the_same_k_points": {"sizes_of_spin_moments_μB": {"W": 0.28, "Mo": 0.38, "Cr": 0.62}, "net_spin_moment_μB_per_formula_unit": 0.58}, "list_of_orders": [{"order": "the ground state's order (spins opposed in all of the Cr1–Mo pairs at 2.61 Å)", "energy_meV_per_magnetic_atom": 0}, {"order": "no moments", "energy_meV_per_magnetic_atom": 2.9}]}, "ground_state": {"method": "r²SCAN", "program": "dft", "energy_above_hull_meV_per_atom": 171}, "notes_on_the_results": {"notes": ["By their coarse meshes of k-points, the list's energies can be several meV off.", "The polarisation is averaged over about 0.1 eV, and is negative since it favours the minority spin.", "Spins are opposed in all of the Cr1–Mo pairs at 2.60 Å and in all of the Cr2–Mo pairs at 2.61 Å. DFT often gives a metal weak moments that the real one lacks, so this one's may not be real.", "This is the lowest state found from 47 collinear starts. The list's distances and energies, per Mo or Cr atom, are from rougher runs with fewer k-points, on the structure relaxed from parallel spins. Some spins of a parallel start turned over by themselves, so there is no relaxed parallel state to compare with."]}}